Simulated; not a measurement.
{"formula": "Cu3Sn", "space_group": "Cmcm", "property": "surface energy and work function", "of": {"face": "(1 3 0)", "terminations": ["Cu (out of Cu2Sn2), with CuSn (out of Cu3Sn) at 0.46 Å, half a plane of Cu at 1.05 Å, half a plane of Cu2Sn2 at 1.54 Å, Cu2Sn (out of Cu3Sn) at 2.05 Å and 4 Cu at 2.55 Å beneath it as cut", "Cu (out of Cu3Sn), with half a plane of Cu2Sn2 at 0.47 Å, half a plane of Cu at 1.03 Å, 2 Cu (out of Cu3Sn) at 1.49 Å, CuSn2 (out of Cu2Sn2) at 2.06 Å and Cu3Sn at 2.57 Å beneath it as cut"]}, "method": {"name": "r²SCAN on a slab", "program": "dft", "known_error": "In our r²SCAN tests, work functions were 0.2 eV too low on average and up to 0.7 (37 faces of 16 crystals), and five elements' mean surface energies within 21% of measurement; compounds' are untested."}, "notes": ["The surface stress is rough: in our test on one face of a metal, it went from 0.8 to 1.9 N/m with the mesh and the thickness.", "The cut isn't flat, but goes round some atoms.", "The cut breaks 29.6 Cu–Sn (2.70 to 2.78 Å) and 25.9 Cu–Cu (2.57 to 2.98 Å) bonds per nm², for the two new faces together.", "The slab's two sides differ, so its energy and stress are their means, and any pair of numbers is in the order of the terminations.", "The slab is bare and stoichiometric. A learned potential (PET-OMat) chose its cut and starting positions, from which r²SCAN relaxed it, with its middle held. A reconstruction may have been missed, and no other thickness was tried.", "The values leave out spin–orbit coupling.", "The remaining notes are on the crystal's structure and ground state.", "r²SCAN puts grey tin, the reference for Sn, about 0.1 eV per atom too far below white tin, the metal (against the real difference in Mehl et al., arXiv:2010.07168). So a metal's formation energy can be about 0.1 eV too high for each Sn atom, as our fit to measured intermetallics also finds, with a wide scatter. That changes its energy above the hull only where elemental Sn is a competing phase."], "structure": {"cell": {"a": 5.496, "b": 47.866, "c": 4.269}, "sites": [["Cu", "4c", 0, 0.0301, 0.25], ["Cu", "4c", 0, 0.1291, 0.25], ["Cu", "4c", 0, 0.2295, 0.25], ["Cu", "4c", 0, 0.3298, 0.25], ["Cu", "4c", 0, 0.4306, 0.25], ["Cu", "8g", 0.2366, 0.9843, 0.25], ["Cu", "8g", 0.2429, 0.5843, 0.25], ["Cu", "8g", 0.2451, 0.6845, 0.25], ["Cu", "8g", 0.2464, 0.7846, 0.25], ["Cu", "8g", 0.2486, 0.8845, 0.25], ["Sn", "4c", 0, 0.534, 0.25], ["Sn", "4c", 0, 0.6345, 0.25], ["Sn", "4c", 0, 0.7346, 0.25], ["Sn", "4c", 0, 0.8344, 0.25], ["Sn", "4c", 0, 0.9335, 0.25]], "relaxed_in": "r²SCAN", "starting_structure": "a measured one from the Crystallography Open Database", "slab": {"atoms": 80, "thickness_A": 10.4, "surface_cell": {"a": 4.27, "b": 25.31, "gamma": 90.0}}}, "values": {"mean_surface_energy_J_per_m2": 1.05, "work_function_eV": [4.45, 4.45], "mean_tensile_surface_stress_averaged_over_directions_N_per_m": 1.5, "outer_atoms_move_out_from_slab_middle_A": [{"Cu": -0.33}, {"Cu": -0.35}]}, "ground_state": {"method": "r²SCAN", "program": "dft", "energy_above_hull_meV_per_atom": 31, "magnetic_order": "none"}, "notes_on_the_results": {"notes": ["Another cut of this face gives 1.02 J/m²."]}, "run_times": {"this_property": ["The learned potential PET-OMat, first guess at the structure, which DFT may not use (40 atoms): 8 s on 4 vCPUs (AMD EPYC).", "The learned potential PET-OMat, screening and relaxations of candidate slabs, 3 runs (at most 112 atoms): from 98 s to 3.0 min (both of those: 1 face) on 16 vCPUs, summing to 6.7 min.", "r²SCAN relaxation in a fixed cell, 5 runs (cell with vacuum): from 4.0 min (40 atoms, 63 k-points, 4 steps) to 1.9 h (80 atoms, 18 k-points, 4 steps) on 16 vCPUs, summing to 4.5 h.", "r²SCAN single point, 8 runs: from 1.8 min (40 atoms, 130 k-points, cell with vacuum) to 42 min (80 atoms, 39 k-points, cell with vacuum) on 16 vCPUs, summing to 2.3 h.", "Together these used 110 vCPU-hours.", "These runs were for 5 cuts of its faces together."]}}